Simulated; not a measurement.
{"formula": "Ti6C5O", "space_group": "C2/m", "property": "barrier to an atom's migration", "of": {"atom": "O", "mechanism": "interstitial", "path": "the easiest"}, "method": {"name": "r²SCAN in a supercell, on paths from nudged elastic bands in the learned potential PET-OMat", "program": "The DFT code, with UPET 0.3.1 and ASE 3.30 for the paths", "known_error": ""}, "notes": ["The barrier is the least energy, above the lowest form of one isolated interstitial, at which the hops that were found join into an endless path. The energy to make the interstitial, its binding to other defects, and zero-point motion are left out.", "The potential's own figures, the hops' lengths and the size corrections come from structures that the learned potential PET-OMat relaxed and DFT didn't. The potential was trained on PBE.", "Each energy has its own size correction, for the strain between the defect and its periodic copies, which the potential finds in a cell of 300 atoms.", "The limiting hop is that of DFT's path, and needn't be the one that sets the potential's own barrier.", "Within one search, any second potential only recalculates the energies, with no atom moved, and its figures aren't given here.", "The search follows a limited number of forms and hops, and can miss a lower path.", "Fixed settings of the search for hops, unless a run says otherwise: BFGS relaxes the defect's forms to 0.015 eV/Å or for 150 steps, whichever comes first. Each hop is first relaxed halfway along, in up to 5 of the roomiest ways past the atoms in between. Only hops that may bear on a barrier, and a few more, get a band, by one of those ways. Another way gets one only if its middle lies below that band's top, so a lower way can be missed. A band starts with 5 to 9 images between its ends, and has springs of 1 eV/Å² and the improved tangent. FIRE moves it to 0.3 eV/Å or for 25 steps, and then, with its top image climbing and looser limits for the others, to 0.04 eV/Å or for 80 steps. A band that passes a resting place is split there. A top image that hasn't settled is then moved on its own, by BFGS. A hop is given up if its ends relax to other places, if over 0.12 eV/Å is left on its top image, or if an atom jumps over 2.2 Å between images. In a larger cell BFGS relaxes each form and saddle to 0.01 eV/Å or for 110 steps, with a saddle kept from moving along its unstable mode, or along its band if none is found. It counts as lost there if its fastest atom's distance to one of its 4 nearest neighbours changes by over 0.3 Å. Any band still running 120 minutes into the search is stopped, and so is any relaxation at 180 minutes.", "Fixed settings of the denser bands in PET-OMat: up to 12 hops that still have no saddle, and may decide the easiest path or the barrier that was asked for, get such bands from two starts, and keep the lower. Those have 7 to 35 images between their ends, whatever number the run has set, and springs of 5 eV/Å². FIRE moves them whole for up to 250 steps, and only then do their top images climb, by BFGS. They are given up 220 minutes into the search, and in this potential the search's other two limits on time are 180 minutes longer than usual.", "Fixed settings of DFT's correction of a hop: it takes up to 10 quasi-Newton steps, which start from the potential's force constants and move no atom over 0.2 Å. They end once the next is predicted to change the energy by under 0.02 eV, or 0.06 after the last that is allowed, and that change is added. A saddle whose first forces reach 0.15 eV/Å (rms) is also tested by a step off it, if any step is left."], "values": {"barrier_eV": 0.63, "path_crosses_the_crystal": "along [101]", "hops_calculated_in_DFT": [{"between": "form C and form C", "length_Å": 1.39, "direction": "in the ac plane", "saddle_above_the_lowest_form_eV": 0.56}, {"between": "form D and form F", "length_Å": 1.32, "direction": "along ⟨101⟩", "saddle_above_the_lowest_form_eV": 0.63}, {"between": "form D and form E", "length_Å": 1.36, "direction": "in the ab plane", "saddle_above_the_lowest_form_eV": 0.64}, {"between": "form F and form E", "length_Å": 1.32, "saddle_above_the_lowest_form_eV": 0.66}], "energy_above_the_lowest_form_eV": {"form A": 0.0, "form B": 0.02, "form D": 0.03, "form F": 0.04, "form C": 0.05, "form E": 0.07}, "neighbours_of_the_moving_atom": {"at_the_limiting_saddle": "1 C at 1.69 Å and 4 Ti at 1.91 to 2.16 Å", "nearest_other_atom_there": "O at 2.22 Å", "nearest_C_there_had_they_not_moved": "1.54 Å"}, "size_correction_in_the_barrier_eV": 0.02, "by_the_learned_potential_alone": {"barrier_eV": 0.69, "energies_along_the_limiting_hop_without_size_correction_eV": [0.08, 0.12, 0.31, 0.68, 0.47, 0.7, 0.37, 0.13, 0.09], "limiting_hop_bows_by_Å": 0.4}}, "structure": {"cell": {"a": 5.292, "b": 9.158, "c": 5.288, "beta": 109.58}, "sites": [["Ti", "4i", 0.2442, 0, 0.7571], ["Ti", "8j", 0.2453, 0.1707, 0.2476], ["C", "2a", 0, 0, 0], ["C", "4g", 0, 0.3331, 0], ["C", "4h", 0, 0.1672, 0.5], ["O", "2d", 0, 0.5, 0.5]], "relaxed_in": "r²SCAN", "starting_structure": "a guess, made by putting other elements into another crystal's structure, and relaxing or resizing it with learned potentials"}, "ground_state": {"method": "r²SCAN", "program": "dft", "energy_above_hull_meV_per_atom": 0, "magnetic_order": "none"}, "notes_on_the_results": {"notes": ["The supercell has 60 atoms and repeats every 8.6 Å, with the crystal's lattice held. The interstitial is neutral, since the crystal is a metal. PET-MAD was tried first, but didn't reach the saddle of a hop that might decide the barrier.", "As the potential relaxes it, without DFT, the interstitial can rest in several forms. Form A is at (0.40, 0.43, 0.56), with 1 C at 1.35 Å and 3 Ti at 1.92 to 1.99 Å. Form B, which is 0.05 eV higher, is at (0.23, 0.00, 0.09), with 1 C at 1.36 Å and 3 Ti at 1.94 Å. Form C, which is 0.04 eV higher, is at (0.44, 0.07, 0.10), with 1 C at 1.36 Å and 3 Ti at 1.92 to 1.99 Å. Form D, which is 0.05 eV higher, is at (0.22, 0.15, 0.56), with 1 C at 1.35 Å and 3 Ti at 1.92 to 2.00 Å. Form E, which is 0.09 eV higher, is at (0.44, 0.23, 0.56), with 1 C at 1.36 Å and 3 Ti at 1.92 to 1.99 Å. Form F, which is 0.08 eV higher, is at (0.57, 0.15, 0.22), with 1 C at 1.36 Å and 3 Ti at 1.92 to 1.97 Å. Form G is 0.40 eV higher and H is 0.40 eV higher.", "The path also needs 3 other kinds of hop, with lower saddles, which this calculation left to the potential. The search sought no hop to a further resting place, which the potential alone puts 0.47 eV above the lowest form in the cell of 60 atoms. That is below the potential's own top for the 0.63 eV hop, so a path by way of it might be lower.", "In the potential, and before any correction for the cell's size, the limiting hop has a resting place on the way, 0.23 eV below the saddle.", "On the potential's interstitial and saddle, r²SCAN found forces of 0.18 eV/Å (rms). Relaxing them in r²SCAN moved atoms by up to 0.05 Å. That took 1 step for the interstitial and 1 step for the saddle.", "Of 25 candidate hops, the potential has a finished band for 16. The search dropped 7 of the 25 beforehand, for lying over about 5 eV halfway or for sliding to another resting place. With no correction for the cell's size, it has the limiting hop's top at 0.70 eV. The lowest hops that this calculation left to the potential are one from form A to form D, of 1.03 Å, with its top at 0.27 eV; one from form E to form E, of 1.06 Å along [1 0 −1], at 0.32 eV; one from form F to form C, of 1.10 Å, at 0.35 eV. Those with no finished band include one from form A to form E, of 1.88 Å, whose roughly relaxed middle lies at 0.71 eV.", "Joining hops into one network in all three directions takes 0.66 eV, by a calculation that rests partly on structures which only the potential relaxed."]}, "run_times": {"this_property": ["The learned potential PET-MAD, relaxations and nudged elastic bands for an interstitial's hops, then single points of the smaller cell in PET-OMat (61 atoms, at least 30 paths, minima and saddles relaxed again with 301 atoms): 2.7 h on 16 vCPUs (Intel Xeon).", "The learned potential PET-OMat, relaxations and nudged elastic bands for an interstitial's hops, then single points of the smaller cell in PET-MAD (61 atoms, at least 16 paths, minima and saddles relaxed again with 301 atoms): 51 min on 16 vCPUs (AMD EPYC).", "The learned potential PET-OMat, finite-difference Hessian to precondition DFT's steps, 10 runs (61 atoms): 28 to 37 s each on 4 vCPUs (AMD EPYC), summing to 5.6 min.", "r²SCAN single point, 24 runs (61 atoms, 96 k-points): 50 s to 1.8 min each on 16 vCPUs (AMD EPYC), summing to 34 min.", "Together these used 66 vCPU-hours."]}}